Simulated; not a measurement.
{"formula": "FePt", "space_group": "P4/mmm", "property": "a calculation that gave no result", "of": {"calculation": "a random alloy's supercell", "settings": {"element": "Fe", "by": "Co", "share": 0.75}}, "method": {"name": "a random alloy's supercell, for the crystal as relaxed in r²SCAN", "program": "dft"}, "notes": ["The remaining notes are on the crystal's structure and ground state.", "r²SCAN can give a metal moments that are too large, or that the real one lacks, and can choose the wrong order."], "structure": {"cell": {"a": 2.732, "c": 3.726}, "sites": [["Fe", "1a", 0, 0, 0], ["Pt", "1d", 0.5, 0.5, 0.5]], "relaxed_in": "r²SCAN", "starting_structure": "a measured one from the Crystallography Open Database"}, "ground_state": {"method": "r²SCAN", "program": "dft", "energy_above_hull_meV_per_atom": 0, "magnetic_order": "ferromagnetic"}, "notes_on_the_results": {"notes": ["It was stopped before it finished."]}, "run_times": {"this_calculation": ["The learned potential PET-OMat, first guess at the structure, which DFT may not use (2 atoms): 11 s on 4 vCPUs (Intel Xeon).", "r²SCAN single point, 14 runs: from 3 s (2 atoms, 360 k-points, spin-polarised) to 51 s (4 atoms, 1,372 k-points, spin-polarised, light settings) on 4 vCPUs (AMD EPYC), summing to 4.5 min.", "r²SCAN single point, 2 runs (8 atoms, spin-polarised, light settings): 16 s (896 k-points) and 30 s (700 k-points) on 16 vCPUs.", "r²SCAN relaxation, 3 runs (spin-polarised): from 24 s (4 atoms, 726 k-points, 5 steps) to 53 s (2 atoms, 3,380 k-points, 5 steps) on 4 vCPUs (AMD EPYC), summing to 2.0 min.", "r²SCAN relaxation, 2 runs (spin-polarised): 27 s (2 atoms, 7,776 k-points, 4 steps) and 47 s (4 atoms, 3,888 k-points, 5 steps) on 16 vCPUs (Intel Xeon).", "r²SCAN single point with band energies (2 atoms, 7,776 k-points, bands at 643 k-points, spin-polarised): 37 s on 4 vCPUs (AMD EPYC).", "The learned potential PET-OMat, relaxations of the shaken end members, with the choice of their supercell (64 atoms): 26 s on 4 vCPUs (Intel Xeon).", "icet and the learned potential PET-OMat, search for a special quasirandom structure, and its relaxation to start DFT from (64 atoms): 18 s on 4 vCPUs (Intel Xeon).", "r²SCAN relaxation, with its SCF unconverged, 2 runs (64 atoms, 48 k-points, spin-polarised): 2.1 to 5.5 h each on 16 vCPUs (AMD EPYC).", "r²SCAN relaxation, out of memory (64 atoms, 48 k-points, spin-polarised): 8 s on 32 vCPUs (AMD EPYC).", "Together these used 124 vCPU-hours."]}}